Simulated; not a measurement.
{"formula": "MnTaO3F", "space_group": "P-1", "property": "band gap and magnetic moments under pressure", "method": {"name": "r²SCAN+U (U = 1.7 eV on Mn), from cells of slightly less and more volume with the shape and atoms relaxed, at 0 K", "program": "dft", "known_error": "In our tests of r²SCAN on nine mostly stiff crystals without moments, the gap's dE/d ln V was on average 1.0 eV from the measured one and its dE/dP 7 meV per GPa, though a soft crystal's error per GPa can be many times that, and those tests say nothing of a magnet's slopes."}, "notes": ["The slopes leave out spin–orbit coupling, which can change them.", "The remaining notes are on the crystal's structure and ground state.", "In our tests on oxides of divalent Mn or Ni, the gap in r²SCAN with a U was mostly too narrow, by up to 1.8 eV.", "r²SCAN+U can choose the wrong magnetic order, or give one to a crystal that really has none."], "values": {"gap_slope_with_pressure_meV_per_GPa": -47.5, "gap_slope_with_log_volume_eV": 5.5, "least_direct_gap_slope_with_log_volume_eV": 5.28, "log_moment_slope_with_log_volume": 0.08, "hydrostatic_bulk_modulus_GPa": 116}, "structure": {"cell": {"a": 3.722, "b": 6.509, "c": 6.86, "alpha": 68.96, "beta": 89.99, "gamma": 90.02}, "sites": [["Mn", "2i", 0.2467, 0.3648, 0.2012], ["Ta", "2i", 0.2505, 0.1624, 0.7851], ["O", "2i", 0.2508, 0.4021, 0.8818], ["O", "2i", 0.2496, 0.9231, 0.1381], ["O", "2i", 0.2504, 0.2995, 0.509], ["F", "2i", 0.2506, 0.849, 0.7606]], "relaxed_in": "r²SCAN+U (U = 1.7 eV on Mn)", "starting_structure": "a calculated one from the Open Quantum Materials Database"}, "ground_state": {"method": "r²SCAN+U", "program": "dft", "energy_above_hull_meV_per_atom": 44, "band_gap_eV": 3.33, "band_gap_with_spin_orbit_eV": 3.32, "magnetic_order": "antiferromagnetic"}, "notes_on_the_results": {"notes": ["With 2% less and more volume (steps of 0.02 in ln V), and the shape and atoms relaxed, in the same magnetic order, the pressure changes by +2.37 and −2.26 GPa, which is a bulk modulus of 116 GPa. Each 1% of volume changes a by 0.25%, b by 0.46% and c by 0.15%, and the angles too.", "The r²SCAN+U gap changes by −107 meV when squeezed and by +113 meV when stretched, so dE/d ln V is 5.50 eV and dE/dP is −47.5 meV per GPa.", "The least direct gap changes by −103 meV when squeezed and by +108 meV when stretched, so its dE/d ln V is 5.28 eV and its dE/dP is −45.5 meV per GPa.", "The integral of the spin density's size, which is 0.82 μB per atom, changes by −0.16% when squeezed and by +0.16% when stretched, so d ln m/d ln V is 0.08.", "The remaining notes are on the crystal's structure and ground state.", "The crystal's structure is within 0.1 Å of space group P2_1/m."]}, "run_times": {"this_property": ["r²SCAN+U relaxation in a fixed cell, 11 runs (24 atoms, 150 k-points, spin-polarised): from 46 s (3 steps) to 76 s (6 steps) on 16 vCPUs (AMD EPYC), summing to 11 min.", "r²SCAN+U single point with band energies, 3 runs (24 atoms, 150 k-points, bands at 39 k-points, spin-polarised): 25 to 29 s each on 16 vCPUs (AMD EPYC), summing to 79 s.", "Together these used 3.3 vCPU-hours."]}}